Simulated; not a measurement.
{"material": "amorphous SiO₂/largely crystalline HfO₂ with an oxide layer of 75% In and 25% Sr", "family": "dipole layers between amorphous silica and largely crystalline hafnia", "design": {"dopant": "In", "codopant": "Sr", "share": 25}, "added_cations_1e14_per_cm2": {"In": 5.44, "Sr": 1.81}, "method": "Learned potentials made this structure. NEP89 quenched the two films, and PET-MAD relaxed them, and then, with every mass set to 25 u, melted the middle of the stack at 5000 K, held it at 3200 K for 4.5 ps, cooled it to 1400 K in 9 ps and then to 100 K, and relaxed it. r²SCAN at 500 eV (PAW, Γ point, dipole correction) then relaxed it for up to 12 steps, towards 0.12 eV/Å. Atoms tagged 0 stayed where the potentials put them, and those tagged 2 moved as one body. The undoped stacks' and crystalline oxides' values were calculated beforehand in the DFT code, with the same PAW files. A threshold shift is the vacuum step of a blank, which is the same stack with a layer of HfO₂, less this stack's.", "check_against_measurements": "This method missed its check: for six elements, differences between mean shifts were 0.32 V off, where 0.25 was allowed and predicting no change gives 0.44. That supports a large change's direction, and not its size. The other quantities are unchecked. No measured shift was compared for In. Measured with Sr alone, in other stacks: the most negative of five caps of unknown dose (Kirsch et al., Applied Physics Letters, 2008), whose shifts were 0.25 to 0.6 V in size (Sivasubramani et al., VLSI Symposium 2007).", "limits": "There is no silicon channel, gate metal or fixed charge, and the layer was put at the interface by hand. The potentials have no explicit long-range electrostatics. PET-MAD's energies favour large dipoles more than r²SCAN's do, so it probably exaggerates differences between layers. The slab's free faces can set its gap. The melt's height is fixed by an assumed volume for each oxide, which the added thickness mostly repeats.", "note": "This is one small glass. Its step scatters from glass to glass by 0.6 to 1.2 V, depending on the layer, so only the mean of many is a prediction. A state's shares are as the DFT code divides it among the atoms, and another division would give other shares.", "zero_of_the_shifts": "The blank only adds HfO₂ to HfO₂, which should shift nothing, yet its vacuum step lies 0.26 ± 0.05 V from that of the stack with no layer, for an unknown cause. So the zero of these shifts is unsure by about that much, and those from the blank were mostly more negative than the measured ones.", "threshold_shift_of_all_cells_V": {"mean": -0.549, "standard_error": 0.076, "cells": 127, "mean_from_the_stack_with_no_layer": -0.278}, "r2SCAN": {"vacuum_step_hafnia_less_silica_eV": 0.368, "slab_gap_eV": 2.88, "highest_filled_state_shares": {"O": 0.95, "Si": 0.0, "Hf": 0.04, "In": 0.01, "Sr": 0.0}, "lowest_empty_state_shares": {"O": 0.6, "Si": 0.04, "Hf": 0.04, "In": 0.3, "Sr": 0.01}, "threshold_shift_V": -1.658, "largest_force_left_eV_per_angstrom": 0.756, "dopants": {"In": {"effective_coordination_number": 4.88, "oxygen_bond_angstrom": 2.113, "share_of_its_oxygens_on_Si": 0.27, "share_of_its_oxygens_on_Hf": 0.73}, "Sr": {"effective_coordination_number": 5.07, "oxygen_bond_angstrom": 2.565, "share_of_its_oxygens_on_Si": 0.55, "share_of_its_oxygens_on_Hf": 0.45}}, "Si_O_Si_bridges": 44, "oxygens_on_one_Si": 8, "O_O_bonds": 0}, "structure_from_the_learned_potentials": {"cell_angstrom": [10.5, 10.5, 29.0], "elements": "O Si O Si O O O Si Si Si Si O O O O O O O Si O O O O O O O O Si Si O O O Si Si Si Si O O O O O Si O Si Si O O Si O O O Si Si Si O O Si O O O O O O O O O O Si Si O O Si O O O Hf Hf O O O O Hf Hf O O Hf O O O Hf Hf O Hf O O O O O O Hf Hf Hf O Hf Hf O O O O O O O O O Hf Hf Hf O O O O Hf Hf O O O Hf O O Hf O Hf Hf O Hf O O O O Hf O O O O O O In O In In O In Sr In O O O Sr In O O O O", "tags": "0001110010001000011100110010001011000011000011100001111111001111101111101221112211222212211111211122221112111111111222212222221111212121221222221111111111111111111", "positions_angstrom": [[5.39, 8.342, 5.79], [2.246, 3.444, 5.874], [2.34, 6.485, 7.858], [2.243, 8.545, 11.585], [9.168, 5.295, 10.675], [6.21, 9.57, 12.526], [1.194, 2.421, 5.156], [0.856, 8.887, 6.372], [7.854, 4.564, 10.018], [4.861, 2.137, 6.488], [2.404, 6.354, 6.229], [0.125, 1.775, 7.482], [9.773, 10.032, 10.316], [1.341, 10.381, 5.935], [5.27, 7.155, 8.106], [6.27, 3.005, 6.5], [5.158, 4.375, 8.349], [2.477, 3.281, 12.718], [0.552, 0.523, 10.789], [5.836, 6.971, 12.57], [3.773, 2.955, 5.582], [7.704, 4.504, 8.384], [1.124, 10.074, 14.133], [3.172, 3.519, 10.016], [3.962, 6.274, 5.86], [1.108, 8.76, 7.97], [2.456, 7.784, 10.166], [6.443, 4.4, 7.353], [5.823, 9.786, 6.404], [7.312, 9.922, 5.815], [7.365, 0.545, 10.293], [1.628, 7.661, 5.634], [5.765, 5.442, 11.959], [6.56, 3.096, 13.763], [0.986, 2.712, 8.462], [5.941, 8.342, 8.961], [6.418, 5.698, 6.361], [5.719, 9.681, 8.033], [1.775, 10.022, 11.134], [1.241, 7.792, 12.615], [4.353, 1.982, 8.04], [0.433, 1.247, 5.978], [5.031, 0.62, 5.93], [8.786, 10.09, 6.368], [10.433, 0.558, 13.746], [5.177, 8.354, 10.377], [3.67, 8.597, 12.426], [1.553, 7.498, 8.872], [9.752, 8.802, 6.105], [9.444, 0.815, 5.516], [1.853, 4.984, 5.539], [2.811, 4.211, 11.471], [0.194, 5.202, 10.077], [5.242, 8.418, 11.987], [0.078, 1.16, 12.206], [4.191, 5.074, 11.818], [6.826, 1.928, 10.927], [5.469, 2.462, 10.274], [0.121, 3.906, 9.109], [8.699, 10.322, 7.983], [7.546, 8.529, 9.452], [6.557, 5.404, 10.547], [7.68, 2.246, 14.596], [0.261, 6.656, 9.363], [1.113, 1.635, 9.74], [2.088, 3.343, 7.473], [1.442, 5.07, 11.115], [8.343, 9.989, 9.504], [4.5, 3.124, 9.169], [6.738, 4.528, 12.926], [5.378, 3.59, 14.712], [5.295, 6.881, 6.504], [3.368, 5.878, 17.925], [7.794, 0.597, 23.84], [7.466, 9.347, 22.026], [4.729, 5.912, 19.585], [4.862, 2.295, 19.698], [0.942, 7.474, 20.117], [10.235, 0.602, 23.789], [4.937, 9.353, 21.83], [0.973, 2.403, 18.126], [2.291, 4.069, 18.184], [1.103, 4.097, 22.315], [2.543, 4.095, 23.841], [4.984, 7.601, 23.788], [8.94, 5.847, 23.415], [0.913, 4.101, 20.154], [7.794, 4.097, 23.844], [2.216, 2.347, 22.027], [7.38, 4.137, 18.402], [4.8, 9.491, 19.713], [5.348, 0.756, 15.295], [7.562, 7.847, 18.807], [3.546, 0.6, 20.087], [2.544, 0.596, 23.841], [8.792, 2.479, 18.024], [6.073, 0.643, 20.179], [0.449, 0.643, 20.112], [7.466, 2.348, 22.028], [3.688, 5.846, 23.416], [3.689, 9.345, 23.415], [6.353, 4.098, 22.316], [8.897, 7.531, 20.278], [10.138, 5.92, 19.692], [10.223, 9.168, 19.718], [2.216, 9.347, 22.027], [8.686, 9.472, 18.597], [8.857, 4.286, 19.788], [6.294, 5.967, 18.195], [2.826, 3.632, 16.13], [3.552, 2.118, 18.045], [3.651, 4.105, 19.712], [6.142, 4.085, 20.158], [0.682, 5.353, 17.952], [10.122, 2.572, 19.606], [1.103, 0.597, 22.316], [8.94, 2.347, 23.417], [10.235, 4.102, 23.785], [10.189, 2.354, 21.831], [6.042, 9.051, 18.11], [7.794, 7.597, 23.84], [1.104, 7.597, 22.313], [8.939, 9.347, 23.416], [2.544, 7.595, 23.839], [10.188, 9.356, 21.829], [10.187, 5.856, 21.83], [2.545, 7.806, 17.766], [1.107, 9.247, 18.204], [0.004, 4.388, 15.282], [9.952, 6.062, 16.264], [2.216, 5.845, 22.026], [6.932, 0.048, 14.128], [6.353, 7.597, 22.315], [6.703, 8.904, 15.142], [6.353, 0.596, 22.314], [3.574, 9.683, 17.839], [7.466, 5.846, 22.029], [10.235, 7.602, 23.786], [3.664, 7.729, 19.541], [3.689, 2.346, 23.417], [4.938, 2.352, 21.832], [4.984, 4.101, 23.788], [4.985, 0.598, 23.787], [4.937, 5.855, 21.831], [7.936, 3.064, 10.633], [1.082, 7.283, 16.14], [2.096, 0.619, 18.57], [8.071, 4.629, 16.486], [1.6, 3.357, 14.549], [1.967, 8.296, 14.59], [8.874, 6.852, 14.811], [9.168, 2.868, 16.017], [6.565, 6.266, 15.434], [5.064, 9.47, 16.36], [0.063, 1.829, 14.758], [6.103, 7.637, 20.248], [5.988, 2.77, 17.929], [9.209, 7.905, 12.839], [4.656, 2.508, 16.309], [3.603, 8.035, 15.824], [8.974, 6.612, 17.96], [8.958, 10.308, 13.794], [6.466, 1.888, 12.551]]}, "structure_after_r2SCAN": {"cell_angstrom": [10.5, 10.5, 29.0], "elements": "O Si O Si O O O Si Si Si Si O O O O O O O Si O O O O O O O O Si Si O O O Si Si Si Si O O O O O Si O Si Si O O Si O O O Si Si Si O O Si O O O O O O O O O O Si Si O O Si O O O Hf Hf O O O O Hf Hf O O Hf O O O Hf Hf O Hf O O O O O O Hf Hf Hf O Hf Hf O O O O O O O O O Hf Hf Hf O O O O Hf Hf O O O Hf O O Hf O Hf Hf O Hf O O O O Hf O O O O O O In O In In O In Sr In O O O Sr In O O O O", "tags": "0001110010001000011100110010001011000011000011100001111111001111101111101221112211222212211111211122221112111111111222212222221111212121221222221111111111111111111", "positions_angstrom": [[5.39, 8.342, 5.79], [2.246, 3.444, 5.874], [2.34, 6.485, 7.858], [2.22, 8.55, 11.512], [9.151, 5.3, 10.642], [6.15, 9.584, 12.498], [1.194, 2.421, 5.156], [0.856, 8.887, 6.372], [7.833, 4.571, 10.023], [4.861, 2.137, 6.488], [2.404, 6.354, 6.229], [0.125, 1.775, 7.482], [9.729, 10.041, 10.321], [1.341, 10.381, 5.935], [5.27, 7.155, 8.106], [6.27, 3.005, 6.5], [5.158, 4.375, 8.349], [2.396, 3.227, 12.585], [0.516, 0.542, 10.772], [5.707, 6.97, 12.528], [3.773, 2.955, 5.582], [7.704, 4.504, 8.384], [0.634, 9.801, 13.927], [3.12, 3.524, 9.929], [3.962, 6.274, 5.86], [1.108, 8.76, 7.97], [2.513, 7.828, 10.09], [6.443, 4.4, 7.353], [5.823, 9.786, 6.404], [7.312, 9.922, 5.815], [7.315, 0.562, 10.252], [1.628, 7.661, 5.634], [5.718, 5.448, 11.916], [6.421, 3.138, 13.728], [0.986, 2.712, 8.462], [5.941, 8.342, 8.961], [6.418, 5.698, 6.361], [5.719, 9.681, 8.033], [1.72, 10.027, 11.1], [1.216, 7.684, 12.424], [4.353, 1.982, 8.04], [0.433, 1.247, 5.978], [5.031, 0.62, 5.93], [8.786, 10.09, 6.368], [10.199, 0.582, 13.654], [5.166, 8.364, 10.352], [3.617, 8.675, 12.349], [1.553, 7.498, 8.872], [9.752, 8.802, 6.105], [9.444, 0.815, 5.516], [1.853, 4.984, 5.539], [2.781, 4.205, 11.397], [0.17, 5.216, 10.062], [5.182, 8.443, 11.964], [0.011, 1.235, 12.144], [4.156, 5.054, 11.726], [6.792, 1.94, 10.922], [5.438, 2.489, 10.269], [0.121, 3.906, 9.109], [8.699, 10.322, 7.983], [7.543, 8.532, 9.439], [6.54, 5.439, 10.513], [7.42, 2.272, 14.679], [0.254, 6.673, 9.351], [1.106, 1.63, 9.718], [2.088, 3.343, 7.473], [1.434, 5.1, 11.068], [8.309, 10.006, 9.501], [4.485, 3.131, 9.159], [6.687, 4.541, 12.876], [5.102, 3.628, 14.461], [5.295, 6.881, 6.504], [2.801, 6.016, 17.693], [7.329, 0.742, 23.443], [7.0, 9.492, 21.629], [4.28, 6.018, 19.235], [4.306, 2.383, 19.324], [0.512, 7.616, 19.414], [9.769, 0.747, 23.392], [4.472, 9.499, 21.433], [0.276, 2.598, 17.566], [1.805, 4.202, 17.836], [0.638, 4.242, 21.918], [2.078, 4.241, 23.445], [4.519, 7.747, 23.391], [8.474, 5.992, 23.018], [0.438, 4.204, 19.744], [7.328, 4.242, 23.447], [1.751, 2.492, 21.63], [6.851, 4.169, 18.028], [4.247, 9.615, 19.36], [4.854, 0.785, 15.003], [7.052, 8.02, 18.416], [2.994, 0.704, 19.618], [2.078, 0.741, 23.444], [8.153, 2.467, 17.849], [5.547, 0.781, 19.794], [-0.024, 0.819, 19.707], [7.001, 2.494, 21.631], [3.223, 5.992, 23.019], [3.224, 9.491, 23.018], [5.888, 4.244, 21.919], [8.453, 7.692, 19.871], [9.592, 6.047, 19.276], [9.66, 9.373, 19.293], [1.75, 9.492, 21.63], [8.076, 9.731, 18.312], [8.358, 4.45, 19.392], [5.821, 6.071, 17.792], [2.443, 3.878, 15.8], [2.928, 2.23, 17.643], [3.169, 4.186, 19.347], [5.654, 4.228, 19.773], [0.142, 5.418, 17.591], [9.597, 2.71, 19.282], [0.637, 0.742, 21.919], [8.474, 2.493, 23.02], [9.769, 4.248, 23.388], [9.723, 2.5, 21.434], [5.49, 9.208, 17.813], [7.329, 7.742, 23.444], [0.638, 7.743, 21.916], [8.474, 9.492, 23.019], [2.078, 7.741, 23.442], [9.722, 9.502, 21.432], [9.722, 6.001, 21.433], [1.809, 7.854, 17.795], [0.426, 9.503, 17.739], [-0.399, 4.457, 14.876], [9.544, 6.152, 15.89], [1.751, 5.991, 21.63], [6.68, 0.138, 14.137], [5.888, 7.742, 21.918], [6.527, 9.046, 15.191], [5.887, 0.742, 21.918], [2.916, 9.608, 17.436], [7.001, 5.992, 21.632], [9.769, 7.748, 23.389], [3.181, 7.833, 19.356], [3.223, 2.492, 23.02], [4.473, 2.498, 21.436], [4.518, 4.246, 23.391], [4.519, 0.744, 23.39], [4.472, 6.001, 21.434], [7.91, 3.067, 10.616], [0.758, 7.341, 15.921], [1.517, 0.747, 18.076], [7.816, 4.722, 16.258], [1.237, 3.463, 14.227], [1.852, 8.17, 14.411], [8.521, 6.961, 14.446], [9.076, 2.924, 16.001], [6.176, 6.466, 15.224], [4.548, 9.473, 16.027], [-0.043, 1.802, 14.691], [5.659, 7.717, 19.858], [5.382, 2.893, 17.564], [9.198, 8.22, 12.706], [4.134, 2.56, 15.921], [3.616, 7.776, 15.293], [8.54, 6.904, 17.518], [8.667, 10.506, 13.614], [6.406, 1.912, 12.516]]}, "run_times": ["melt and quench of 2 cells with the learned potential PET-MAD, 64 runs (163 atoms): 2,027 to 4,912 s each on 4 vCPUs (AMD EPYC, Intel Xeon).", "r²SCAN relaxation, 127 runs (163 atoms): 136 to 1,043 s each on 16 vCPUs (AMD EPYC, Intel Xeon).", "HSE06 single point, 4 runs (163 atoms): 420 to 833 s each on 16 vCPUs (AMD EPYC, Intel Xeon)."]}